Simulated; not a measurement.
{"formula": "Mg2Ni2In", "space_group": "Immm", "property": "Bader charges", "method": {"name": "r²SCAN, with Bader's analysis of the density", "program": "our DFT code", "known_error": "In our tests on over 100 crystals, our DFT code's and VASP's mean charges of an element differed by 0.01 e in the median, and by about 0.3 e at most, in perchlorates, where our DFT code's match a calculation with all the electrons."}, "notes": ["A Bader charge is not an oxidation state: in a salt it's usually smaller, and in an alloy it also counts how the atoms share the space.", "Our own script averages the atoms' charges, and gives any maximum of the density on a bond between two like atoms of a non-metal or metalloid to those atoms.", "Electrons between the atoms, as in an electride, count as an atom's unless the density has a maximum there."], "values": {"mean_charges_e": {"Mg": 1.55, "Ni": -1.32, "In": -0.47}, "mean_basin_volumes_Å3": {"Mg": 6.3, "Ni": 22.4, "In": 24.7}}, "structure": {"cell": {"a": 4.15, "b": 5.308, "c": 7.448}, "sites": [["Mg", "4i", 0, 0, 0.3027], ["Ni", "4g", 0, 0.2808, 0], ["In", "2b", 0, 0.5, 0.5]], "relaxed_in": "r²SCAN", "starting_structure": "a calculated one from the Alexandria database"}, "ground_state": {"method": "r²SCAN", "program": "our DFT code", "energy_above_hull_meV_per_atom": 39, "magnetic_order": "none"}, "run_times": {"this_property": ["Our DFT code, r²SCAN single point with Bader charges (5 atoms, 1,152 k-points): 29 s on 4 vCPUs (Intel Xeon)."]}}